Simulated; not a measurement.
{"formula": "C14H12CoN4O2", "space_group": "C2/c", "property": "effective masses", "method": {"name": "r²SCAN+rVV10 without spin–orbit coupling or phonons, as the bare bands' conductivity masses, averaged over each edge's carriers at 300 K", "program": "The DFT code and BoltzTraP2 26.3.1"}, "notes": ["A carrier's mass is the harmonic mean over directions.", "The distance to the next band is the least at one k-point, among the states within 0.1 eV of the edge.", "A density-of-states mass is that of one band with both spins which would hold as many carriers.", "The moments are held in their order, which a real crystal may have lost at 300 K. Another order, even of nearly the same energy, can halve or double a heavy mass.", "Values are capped at 50 mₑ. A heavier mass is only rough, and the interpolation's noise can make it far too light.", "Coordinates of k are in the reciprocal axes of the conventional cell.", "The remaining notes are on the crystal's structure and ground state.", "Without a U, the gap in r²SCAN+rVV10 of a compound with moments on an open d shell can be several times too narrow.", "r²SCAN+rVV10 can choose the wrong magnetic order, or give one to a crystal that really has none."], "caution": "Some of these results are doubtful; see the notes after them.", "values": {"electron_mass_mₑ": 12, "electron_masses_by_direction_mₑ": {"along b": 4.4, "along a": "over 50", "normal to the ab plane": "over 50"}, "electron_density_of_states_mass_mₑ": 5.9, "effective_density_of_conduction_states_at_300_K_per_cm3": 3.6e+20, "conduction_bottom_at": "zone-boundary point k = (1, 0, 0)", "distance_to_the_next_conduction_band_of_its_spin_eV": 0.0, "distance_to_the_conduction_bottom_of_the_other_spin_eV": 0.71, "hole_mass_mₑ": "over 50", "hole_masses_by_direction_mₑ": {"at 6° from c": "over 50", "along b": "over 50", "at 6° from the normal to the bc plane": "over 50"}, "hole_density_of_states_mass_mₑ": 12, "effective_density_of_valence_states_at_300_K_per_cm3": 1e+21, "valence_top_at": "Γ", "distance_to_the_next_valence_band_of_its_spin_eV": 0.0, "distance_to_the_valence_top_of_the_other_spin_eV": 0.82}, "structure": {"cell": {"a": 16.674, "b": 4.362, "c": 18.502, "beta": 96.24}, "sites": [["Co", "4e", 0, 0.0458, 0.25], ["C", "8f", 0.0451, 0.3497, 0.3896], ["C", "8f", 0.0894, 0.4729, 0.9414], ["C", "8f", 0.1134, 0.2887, 0.6554], ["C", "8f", 0.1442, 0.3861, 0.3124], ["C", "8f", 0.1638, 0.355, 0.9274], ["C", "8f", 0.1915, 0.433, 0.8613], ["C", "8f", 0.2134, 0.1603, 0.9818], ["O", "8f", 0.152, 0.4407, 0.6178], ["N", "8f", 0.0713, 0.2824, 0.3253], ["N", "8f", 0.0757, 0.1385, 0.6931], ["H", "8f", -0.0134, 0.2567, 0.3981], ["H", "8f", 0.0666, 0.4263, 0.9929], ["H", "8f", 0.1639, 0.3197, 0.2607], ["H", "8f", 0.1766, 0.0807, 0.0235], ["H", "8f", 0.2354, -0.0393, 0.9544], ["H", "8f", 0.2495, 0.3504, 0.8481]], "relaxed_in": "r²SCAN+rVV10", "starting_structure": "a measured one from the Crystallography Open Database"}, "ground_state": {"method": "r²SCAN+rVV10", "program": "dft", "energy_above_hull_meV_per_atom": 192, "magnetic_order": "ferromagnetic", "kind_of_order_is_decided_in_this_method": false}, "notes_on_the_results": {"notes": ["Electrons, whose edge lies at the zone-boundary point k = (1, 0, 0): 4.37 mₑ along b, 77 along a and 340 normal to the ab plane, with a harmonic mean of 12.3. Their density-of-states mass, that of one band with both spins which would hold as many carriers as all their valleys do, is 5.90 mₑ. At the edge's own wavevector, the next band of its spin lies 0.01 eV higher. Among the states within 0.1 eV of the edge, that vertical distance falls to zero. The other spin's edge lies about 0.71 eV higher.", "Holes, whose edge lies at Γ: 63 mₑ at 6° from c, 150 along b and 180 at 6° from the normal to the bc plane, with a harmonic mean of 110. Their density-of-states mass, that of one band with both spins which would hold as many carriers as all their valleys do, is 11.9 mₑ. At the edge's own wavevector, the next band of its spin lies 0.03 eV lower. Among the states within 0.1 eV of the edge, that vertical distance falls to zero. The other spin's edge lies about 0.82 eV lower.", "HSE06 puts the conduction bottom at zone-boundary point k = (0.5, 0.5, −0.5), so the electrons' masses may differ from these.", "The gap of these bands, 1.86 eV, is well under HSE06's, 4.01, but HSE06 can overstate the gaps of such compounds, so either may be the nearer.", "A check of the slopes at some points suggests that the interpolation makes the holes about 10% too heavy.", "The remaining notes are on the crystal's structure and ground state.", "Its volume ends 9% smaller and its cell's b ends 10% shorter than in the measured structure from which it began. The calculation leaves out thermal and zero-point expansion.", "The magnetic order is undecided, since the lowest states are too close to rank with confidence.", "The gap depends on the order: in r²SCAN+rVV10 and on the same k-points, another state, with opposed spins and no net moment, has a gap that is 0.13 eV wider."], "on_the_method": {"known_error": "We have no test on magnets or on bands as narrow as its electrons' and holes', whose masses depend strongly on the functional, and whose real carriers often hop as small polarons."}}, "run_times": {"this_property": ["r²SCAN+rVV10 single point with band energies, 4 runs (66 atoms, 80 k-points, spin-polarised): from 67 s (bands at 32 k-points) to 3.3 min (bands at 320 k-points) on 16 vCPUs (AMD EPYC), summing to 9.2 min.", "BoltzTraP2, band interpolation and Boltzmann transport (66 atoms, 8 bands, 110 irreducible k-points): 4 s on 4 vCPUs (AMD EPYC).", "Together these used 2.5 vCPU-hours."]}}